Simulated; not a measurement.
{"step": "cyclo[CH(SiH2)CHCHCHCH]* → cyclo[CH(SiH)CHCHCHCH]* + H*", "face": "CoSi₂(110)", "about": "Part of a network of reactions for the thermal atomic layer deposition of CoSi2 on itself. The slab was cut from the crystal at rev-vdW-DF2's lattice (a = 5.349 Å), and is 7.6 Å thick, with its lowest 60% of atoms held and Co and Si outermost. In rev-vdW-DF2 its surface energy is 16% above that of the lowest face that was tried, (111), at chemical potentials midway between those of the film's equilibria with its two neighbouring solids. In rev-vdW-DF2's tests of this slab with Cl, CO and an adatom, a finer k-mesh than the energies' moved an energy of adsorption by up to 0.03 eV (1.8%), a wider cell (where the site was the same) by 0.02 eV (1.3%), and more held layers by 0.03 eV (1.8%), where the percentages are of those energies' mean size.", "method": "Plane-wave PAW DFT in our DFT code. rev-vdW-DF2 made the structures and vibrations, from starts that learned potentials proposed, and r²SCAN+rVV10, optB88-vdW and RPBE are single points on those structures. optB88-vdW is close kin to rev-vdW-DF2, so their agreement shows little, and RPBE has no dispersion, so it binds large fragments too weakly. A star marks what is adsorbed. Each fragment is alone in its cell on a clean face, where a film that grows is crowded and rough. Energies are electronic, with no zero-point energy unless they say so. The slab is Co30Si60, with its lowest 54 atoms held, in a cell of 1.21 nm² by 25 Å, with a dipole correction. Its k-mesh is 2×2 shifted for structures and 3×3 shifted for energies, which are extrapolated from a Gaussian smearing of 0.2 eV. Each energy had a search for lower electronic states. rev-vdW-DF2's also tested for a magnet, and the other methods have spin only where it found one. Wavenumbers are with the slab held still, so by the reduced mass the stretch of a bond to one of its atoms is too low, by up to about half where that atom is much the lighter. Reactants and products are each at their lowest found, and apart, from runs that aren't among those timed here. Atoms count as bonded within 1.22 times the sum of their covalent radii plus 0.1 Å, and hollows of different stacking aren't told apart.", "search": "The learned potential PET-MAD began 18 scans and 40 guesses with the bonds half made, and refined the lowest, which it also tried at 24 other places. Another learned potential climbed from 32 copies of the lowest tops. DFT tried 3 of the lowest paths, and a lower one may exist. Moves between sites and conformers are taken to be faster than the step. One calculator jumped between all these structures, which is the likely cause of any warning on its trajectory's energy.", "known_errors": ["Against 15 barriers of small molecules on Ru, Rh, Ir and NiAl, derived from measurements (three are those of functionals that match molecular beams, one of them RPBE), the mean absolute error was 0.41 eV (46% of the mean size) in rev-vdW-DF2, 0.50 (55%) in r²SCAN+rVV10, 0.35 (39%) in optB88-vdW and 0.16 (18%) in RPBE. On average rev-vdW-DF2 put the 7 from the gas 0.56 eV (77%) too low, the 5 splittings on the surface 0.29 eV (31%) too low and the 3 recombinations 0.28 eV (22%) too high. In rev-vdW-DF2, 29 differences between them of over 0.2 eV (0.87 on average) were 58% off, and 86% had the right sign. So rev-vdW-DF2 missed our pass mark (0.2 eV and 25%, with differences under 50% off and 85% right in sign). RPBE met it. Trends between faces are barely tested. No measured case had a halogen, a precursor or a large ligand, or was on Mo or a silicide.", "A random 162 steps were searched again on PET-MAD alone, about three times as hard and from another seed. In rev-vdW-DF2 its top was over 0.1 eV lower (about 14% of a typical barrier) in 24, and that much higher in 11. Only 10 of the lower ones were converged saddles that lead to the products, and those were at most 0.5 eV lower.", "As a test of the program alone, VASP made r²SCAN+rVV10 single points on the same structures for 1099 steps of smaller fragments without spin. Its barriers differed from our DFT code's by a mean 0.004 eV (0.6% of their mean size), and by at most 0.03."], "outcome": "The top is a saddle that was converged on DFT's forces, with a negative curvature along its mode. DFT relaxations from its two sides gave the structures before and after it. Those could stop at 0.05 eV/Å, so either may be a shelf and no true minimum.", "top_above_the_reactants_eV": {"rev-vdW-DF2": 0.24, "r²SCAN+rVV10": 0.22, "optB88-vdW": 0.36, "RPBE": 0.41, "range": "0.19 eV, 62% of their mean size (0.14 eV without RPBE)"}, "reaction_energy_eV": {"rev-vdW-DF2": 0.05, "r²SCAN+rVV10": -0.1, "optB88-vdW": 0.25, "RPBE": 0.35, "range": "0.45 eV, 240% of their mean size (0.35 eV without RPBE)", "signs": "differ"}, "rates": {"about": "By transition-state theory, at kT/h over the highest in free energy of the top and the two sides, with no tunnelling, diffusion or count of equivalent paths. Where two fragments meet, a constant is per site, and is to be multiplied by both coverages. The adsorbate's atoms vibrate harmonically on a rigid slab, with imaginary modes and those under 50 cm⁻¹ raised to that, which understates the entropy of what is loosely bound.", "°C": [200, 300, 400], "forward": {"rev-vdW-DF2_zero_point_change_to_the_top_eV": -0.07, "rev-vdW-DF2_prefactor_over_the_top_at_300_°C_per_s": "3.7e+12", "log10_rate_constant_per_s": {"rev-vdW-DF2": [10.7, 11.1, 11.3], "r²SCAN+rVV10": [10.9, 11.3, 11.5], "optB88-vdW": [9.4, 10.0, 10.5], "RPBE": [8.9, 9.6, 10.1], "range": [2.0, 1.7, 1.4], "range_without_RPBE": [1.5, 1.3, 1.0]}}, "backward": {"rev-vdW-DF2_zero_point_change_to_the_top_eV": -0.05, "rev-vdW-DF2_prefactor_over_the_top_at_300_°C_per_s": "1.2e+13", "log10_rate_constant_per_s": {"rev-vdW-DF2": [11.5, 11.8, 12.1], "r²SCAN+rVV10": [10.0, 10.6, 11.0], "optB88-vdW": [12.3, 12.5, 12.6], "RPBE": [12.8, 12.9, 13.0], "range": [2.8, 2.3, 2.0], "range_without_RPBE": [2.3, 1.9, 1.6]}}}, "in_rev-vdW-DF2": {"apart": {"cyclo[CH(SiH2)CHCHCHCH]*": "Si to 1 Co and 1 Si; H to 1 Co; C to 1 Si (×2)", "H*": "H to 1 Co and 1 Si", "cyclo[CH(SiH)CHCHCHCH]*": "Si to 1 Co and 1 Si; C to 1 Si (×2); C to 1 Co (×2)"}, "along_the_path": {"before": {"eV_against_the_top_on_the_structures_mesh": -0.23, "parting_Si1–H2_Å": 1.67, "bonded": "Si to 1 Co and 1 Si; H to 1 Co; C to 1 Si (×2); C to 1 Co (×2)"}, "top": {"eV_against_the_top_on_the_structures_mesh": 0.0, "parting_Si1–H2_Å": 2.52, "bonded": "Si to 1 Co and 1 Si; H to 1 Co and 1 Si; C to 1 Si (×2); C to 1 Co (×2)"}, "after": {"eV_against_the_top_on_the_structures_mesh": 0.0, "parting_Si1–H2_Å": 2.58, "bonded": "Si to 1 Co and 1 Si; H to 1 Co and 1 Si; C to 1 Si (×2); C to 1 Co (×2)"}}, "at_the_top": {"bonds_to_the_slab_Å": {"Si1–Co(s)": [2.26], "Si1–Si(s)": [2.28], "H2–Co(s)": [1.54], "H2–Si(s)": [1.88], "C6–Si(s)": [2.01], "C8–Si(s)": [1.91], "C10–Co(s)": [2.15], "C12–Co(s)": [2.35]}, "own_bonds_Å": {"Si1–H3": 1.5, "Si1–C4": 1.89, "C4–C6": 1.55, "C6–C8": 1.54, "C8–C10": 1.52, "C4–C12": 1.52, "C10–C12": 1.4}, "bader_charge_e": -1.22, "bader_charges_e": {"Si1": 1.52, "C4": -0.62, "C6": -0.53, "C8": -0.59, "C10": -0.15, "C12": -0.12}, "work_function_eV": {"clean": 5.09, "with_it": 4.36}, "d_band_centre_of_the_bonded_atoms_when_clean_eV": -1.17, "largest_move_of_a_slab_atom_Å": 0.44, "wavenumbers_cm-1": "106 123 153 207 221 302 338 376 418 449 503 535 594 614 707 726 770 783 862 901 909 957 965 1002 1032 1067 1103 1143 1198 1206 1271 1377 1729 2124 2846 2949 3000 3066 3083", "structure_Å": "Si1 0.00 0.00 1.84; H2 1.45 1.96 1.21; H3 0.83 -0.48 2.99; C4 -1.74 0.51 2.40; H5 -1.67 0.55 3.51; C6 -2.08 1.93 1.88; H7 -1.72 2.70 2.58; C8 -3.61 1.94 1.76; H9 -4.13 2.72 2.34; C10 -4.08 0.52 2.03; H11 -5.07 0.31 2.46; C12 -2.98 -0.34 2.15; H13 -3.07 -1.32 2.62; Co(s) 0.81 1.14 0.07; Si(s) 0.11 -1.21 -0.09; Si(s) 1.24 3.38 -0.01; Si(s) -1.21 2.43 0.14; Si(s) -4.07 1.84 -0.08; Co(s) -4.23 -0.54 0.16"}}, "doubts": ["Some of these results are doubtful; see the notes after them."], "notes_on_the_results": {"doubts": ["On a rigid slab the saddle has no imaginary mode, so its lowest one is left out of the rates."]}, "run_times": ["a search for a fragment's poses with the learned potential PET-MAD (103 atoms): 1,091 s on 16 vCPUs (AMD EPYC).", "a search for a step's saddles with the learned potential PET-MAD (103 atoms): 1,006 s on 16 vCPUs (AMD EPYC).", "rev-vdW-DF2 search for a saddle and its ends in our DFT code, with the learned potential PET-MAD choosing the steps (103 atoms): 1,529 s on 16 vCPUs (Intel Xeon).", "rev-vdW-DF2 relaxation of a slab in our DFT code (90 atoms): 25 s on 16 vCPUs (AMD EPYC).", "rev-vdW-DF2 single point on a slab in our DFT code, with a search for lower electronic states, 3 runs (90 to 103 atoms): 59 to 470 s each on 16 vCPUs (AMD EPYC, Intel Xeon).", "r²SCAN+rVV10 single point on a slab in our DFT code, with a search for lower electronic states, 2 runs (90 to 103 atoms): 132 to 378 s each on 16 vCPUs (AMD EPYC, Intel Xeon).", "optB88-vdW single point on a slab in our DFT code, with a search for lower electronic states, 2 runs (90 to 103 atoms): 88 to 154 s each on 16 vCPUs (Intel Xeon).", "RPBE single point on a slab in our DFT code, with a search for lower electronic states, 2 runs (90 to 103 atoms): 38 to 83 s each on 16 vCPUs (AMD EPYC, Intel Xeon).", "searches for saddles and their ends with a learned potential, and not DFT (103 atoms): 25 s on one shared H100.", "rev-vdW-DF2 force constants of an adsorbate by finite differences in our DFT code, 3 runs (103 atoms): 385 to 1,187 s each on 16 vCPUs (AMD EPYC, Intel Xeon)."]}